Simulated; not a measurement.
{"formula": "Sr10Co2Fe3Mo5O30", "space_group": "P-1", "property": "band gap", "method": {"name": "HSE06, without phonons or spin–orbit coupling", "program": "dft", "known_error": "In our tests on 44 magnetic insulators of 3d metals, HSE06 missed the measured gap, mostly an edge of absorption, by 0.7 eV on average, and was usually too wide."}, "notes": ["The remaining notes are on the crystal's structure and ground state.", "r²SCAN+U can choose the wrong magnetic order, or give one to a crystal that really has none."], "caution": "The crystal's structure or ground state is in some doubt; see the notes after the results.", "structure": {"cell": {"a": 7.858, "b": 9.673, "c": 9.789, "alpha": 81.48, "beta": 66.18, "gamma": 66.14}, "sites": [["Sr", "2i", 0.0511, 0.1024, 0.298], ["Sr", "2i", 0.148, 0.3008, 0.9013], ["Sr", "2i", 0.2485, 0.5006, 0.4993], ["Sr", "2i", 0.3482, 0.7, 0.0985], ["Sr", "2i", 0.4525, 0.8983, 0.7022], ["Co", "2i", 0.1994, 0.4004, 0.1998], ["Fe", "1a", 0, 0, 0], ["Fe", "2i", 0.3996, 0.8009, 0.4004], ["Mo", "1d", 0.5, 0, 0], ["Mo", "2i", 0.1005, 0.1997, 0.6002], ["Mo", "2i", 0.302, 0.5985, 0.7995], ["O", "2i", 0.048, 0.1121, 0.7933], ["O", "2i", 0.0822, 0.6058, 0.3093], ["O", "2i", 0.0843, 0.5681, 0.7858], ["O", "2i", 0.1169, 0.7971, 0.8927], ["O", "2i", 0.1165, 0.8339, 0.4167], ["O", "2i", 0.1506, 0.291, 0.4057], ["O", "2i", 0.2456, 0.5127, 0.996], ["O", "2i", 0.2854, 0.9664, 0.9849], ["O", "2i", 0.2845, 0.008, 0.5107], ["O", "2i", 0.3158, 0.1954, 0.0906], ["O", "2i", 0.3183, 0.2355, 0.6142], ["O", "2i", 0.3495, 0.6904, 0.6076], ["O", "2i", 0.4474, 0.9112, 0.1948], ["O", "2i", 0.4835, 0.3669, 0.1852], ["O", "2i", 0.4848, 0.4062, 0.711]], "relaxed_in": "r²SCAN+U (U = 2.3 eV on Co, 2.5 eV on Fe and 2.7 eV on Mo)", "starting_structure": "a calculated one from the Materials Project"}, "values": {"band_gap_eV": 1.19, "gap_type": null, "least_direct_gap_eV": null, "sizes_of_the_largest_moments_within_atomic_spheres_μB": {"Fe": 3.55, "Co": 2.63}}, "ground_state": {"method": "r²SCAN+U", "program": "dft", "energy_above_hull_meV_per_atom": 9, "band_gap_eV": 0.9, "magnetic_order": "antiferromagnetic"}, "notes_on_the_results": {"notes": ["Whether the gap is direct is left open, since the calculated cell, of 100 atoms, is nearly 10 copies of a smaller one, whose bands it folds together.", "The remaining notes are on the crystal's structure and ground state.", "One compound that might be among its lowest competing phases, Sr₂₀CoFe₉Mo₁₀O₆₀ (from the Materials Project, space group P-1, with 200 atoms in its primitive cell), went uncalculated, so the energy above the hull may be too low.", "The lowest calculated mixture of competing phases rests on the fitted energy of Co, with which that metal's compounds are usually off by 0.1 eV for each of its atoms, and seldom by over 0.3. Alloys and other metal-rich compounds of Co are left out in r²SCAN+U, and one of them might lower the mixture."]}, "run_times": {"this_property": ["HSE06 single point with band energies, 2 runs (100 atoms, 6 k-points, bands at 3 k-points, spin-polarised): 7.6 to 9.5 min each on 32 vCPUs (Intel Xeon).", "PBEsol+U single point, 2 runs (100 atoms, 4 k-points, spin-polarised): 44 to 58 s each on 16 vCPUs (Intel Xeon).", "PBEsol+U search for the lowest filling of the orbitals (100 atoms, 4 k-points, spin-polarised, light settings): 25 min on 16 vCPUs (Intel Xeon).", "Together these used 16 vCPU-hours."]}}